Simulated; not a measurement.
{"series": "A vacancy of Mo, in a stack of amorphous Al₂O₃ between Mo(110) electrodes, by its depth", "what_changes": "its depth", "about": "These values are gathered from the members' own records, and the series may have further members that aren't given here. A pair of members is compared in the methods that have both. The methods disagree on it if two put it in opposite orders, each by more than any stated margin, and it's otherwise too close to tell if one is within that margin. Signs are counted likewise. A percentage is null where the mean size is within the margin. Agreement between methods doesn't show that they're right.", "quantities": [{"quantity": "the formation energy at the electrode's Fermi level, with atoms from their elements, in eV", "methods_and_checks": ["Plane-wave PAW DFT, with waves that fade out about a cutoff of 510 eV and end at 561, a shifted 2×2×1 k-mesh and 0.2 eV of Gaussian smearing, extrapolated to none. The meta-GGA r²SCAN relaxed all the atoms, and so did the screened hybrid HSE06 for a defect that was put over 3.5 Å into the oxide. The other values, with the meta-GGA LAK's and the GGA PBEsol's, are single points on r²SCAN's structures. Each functional's last run had a search for lower electronic states, and a free spin unless a note says otherwise. A hybrid gives the oxide the widest gap of these, and is the least suited to the metal. Against 10 measured barriers for electrons, in stacks with stoichiometric interfaces, HSE06 was 1.34 eV off on average (42% of their size), mostly too low. That failed our check, as it did no better between like cases than predicting no change. Against 8 measured barriers for electrons, in stacks with oxidised interfaces, HSE06 was 0.80 eV off on average (25% of their size), mostly too low. That failed our check, as it did no better between like cases than predicting no change. A defect's shift of the barrier had the measured sign in 9 of 9 cases in HSE06, as a median over sites, though 7 of those medians were under 0.1 eV. No formation energy or size of a shift was checked. The members also differ in their sites' own bonding. The cell is neutral, so any charge on the defect comes from the electrodes, whose Fermi level sets it. Every value is for this cell's 8.9 × 10¹³ defects per cm², with no correction to a lone defect. Inside the oxide that density favours smaller charges, lowers a positive defect's levels and raises a negative one's. No value has vibrations or temperature. "], "members": [{"member": "4.4 Å inside the electrode from interface 1, where Mo43 had 14 Mo", "HSE06": 3.73, "LAK": 3.05, "r²SCAN": 3.17, "PBEsol": 3.19}, {"member": "in the electrode's outer plane at interface 1, where Mo80 had ten Mo and three Al", "note": "In r²SCAN Al222 has left its own site and taken the Mo's, so the values include that move, and the vacancy is no longer at the place given. In r²SCAN the bonding also changed over 5 Å from the defect (5 bonds), which is particular to this model, and the bands' shifts include that dipole. Atoms there moved by up to 0.9 Å, so in another cell the energy could differ by half an eV or more.", "HSE06": 1.2, "LAK": 0.45, "r²SCAN": 0.91, "PBEsol": 1.05}], "agreement": {"margin": 0.05, "all methods": {"on_each_member's_sign": {"agree": 2, "disagree": 0}, "on_each_pair's_order": {"agree": 1, "disagree": 0}}, "LAK against HSE06": {"on_each_member's_sign": {"agree": 2, "disagree": 0}, "on_each_pair's_order": {"agree": 1, "disagree": 0}, "mean_difference": -0.715, "mean_absolute_difference_as_percent_of_the_mean_size": 29.0, "mean_absolute_difference_in_changes_between_members_as_percent_of_their_mean_size": 2.8}, "r²SCAN against HSE06": {"on_each_member's_sign": {"agree": 2, "disagree": 0}, "on_each_pair's_order": {"agree": 1, "disagree": 0}, "mean_difference": -0.425, "mean_absolute_difference_as_percent_of_the_mean_size": 17.2, "mean_absolute_difference_in_changes_between_members_as_percent_of_their_mean_size": 10.7}, "PBEsol against HSE06": {"on_each_member's_sign": {"agree": 2, "disagree": 0}, "on_each_pair's_order": {"agree": 1, "disagree": 0}, "mean_difference": -0.345, "mean_absolute_difference_as_percent_of_the_mean_size": 14.0, "mean_absolute_difference_in_changes_between_members_as_percent_of_their_mean_size": 15.4}}}, {"quantity": "the shift of the electron barrier at the nearer interface, in eV", "methods_and_checks": ["Plane-wave PAW DFT, with waves that fade out about a cutoff of 510 eV and end at 561, a shifted 2×2×1 k-mesh and 0.2 eV of Gaussian smearing, extrapolated to none. The meta-GGA r²SCAN relaxed all the atoms, and so did the screened hybrid HSE06 for a defect that was put over 3.5 Å into the oxide. The other values, with the meta-GGA LAK's and the GGA PBEsol's, are single points on r²SCAN's structures. Each functional's last run had a search for lower electronic states, and a free spin unless a note says otherwise. A hybrid gives the oxide the widest gap of these, and is the least suited to the metal. Against 10 measured barriers for electrons, in stacks with stoichiometric interfaces, HSE06 was 1.34 eV off on average (42% of their size), mostly too low. That failed our check, as it did no better between like cases than predicting no change. Against 8 measured barriers for electrons, in stacks with oxidised interfaces, HSE06 was 0.80 eV off on average (25% of their size), mostly too low. That failed our check, as it did no better between like cases than predicting no change. A defect's shift of the barrier had the measured sign in 9 of 9 cases in HSE06, as a median over sites, though 7 of those medians were under 0.1 eV. No formation energy or size of a shift was checked. The members also differ in their sites' own bonding. The cell is neutral, so any charge on the defect comes from the electrodes, whose Fermi level sets it. Every value is for this cell's 8.9 × 10¹³ defects per cm², with no correction to a lone defect. Inside the oxide that density favours smaller charges, lowers a positive defect's levels and raises a negative one's. No value has vibrations or temperature. "], "members": [{"member": "4.4 Å inside the electrode from interface 1, where Mo43 had 14 Mo", "HSE06": 0.06, "LAK": 0.06, "r²SCAN": 0.05, "PBEsol": 0.05}, {"member": "in the electrode's outer plane at interface 1, where Mo80 had ten Mo and three Al", "note": "In r²SCAN Al222 has left its own site and taken the Mo's, so the values include that move, and the vacancy is no longer at the place given. In r²SCAN the bonding also changed over 5 Å from the defect (5 bonds), which is particular to this model, and the bands' shifts include that dipole. Atoms there moved by up to 0.9 Å, so in another cell the energy could differ by half an eV or more.", "HSE06": 0.49, "LAK": 0.47, "r²SCAN": 0.48, "PBEsol": 0.44}], "agreement": {"margin": 0.02, "all methods": {"on_each_member's_sign": {"agree": 2, "disagree": 0}, "on_each_pair's_order": {"agree": 1, "disagree": 0}}, "LAK against HSE06": {"on_each_member's_sign": {"agree": 2, "disagree": 0}, "on_each_pair's_order": {"agree": 1, "disagree": 0}, "mean_difference": -0.01, "mean_absolute_difference_as_percent_of_the_mean_size": 3.6, "mean_absolute_difference_in_changes_between_members_as_percent_of_their_mean_size": 4.7}, "r²SCAN against HSE06": {"on_each_member's_sign": {"agree": 2, "disagree": 0}, "on_each_pair's_order": {"agree": 1, "disagree": 0}, "mean_difference": -0.01, "mean_absolute_difference_as_percent_of_the_mean_size": 3.6, "mean_absolute_difference_in_changes_between_members_as_percent_of_their_mean_size": 0.0}, "PBEsol against HSE06": {"on_each_member's_sign": {"agree": 2, "disagree": 0}, "on_each_pair's_order": {"agree": 1, "disagree": 0}, "mean_difference": -0.03, "mean_absolute_difference_as_percent_of_the_mean_size": 10.9, "mean_absolute_difference_in_changes_between_members_as_percent_of_their_mean_size": 9.3}}}]}